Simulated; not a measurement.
{"formula": "FePt", "space_group": "I4_1/amd", "property": "orbital make-up of the electronic states", "method": {"name": "r²SCAN, with Löwdin's projections of the states", "program": "our DFT code", "known_error": "In our tests on 61 crystals, our DFT code and VASP agreed within 0.05 eV on a centre and 1 point on a share nine times in ten, but another choice of orbitals often changes a share by 10 to 60% of itself, and typically moves a centre by 0.1 eV, or by 0.3 for an early metal's d and 0.7 for a metal's p."}, "notes": ["Our DFT code projects the states on free atoms' orbitals, made orthogonal by Löwdin's method, and our own script averages over energy, so counts and shares are approximate.", "A shell's centre is the mean energy of the middle 80% of its filled states, over all its element's atoms, and its marks are the means around their 10% and 90% points. Its count includes its share of the bonds, so a formally empty shell has one too.", "Energies are from the Fermi level, and states are counted down to −12 eV. A shell may have gaps between its marks, so its centre is a mean and needn't be a level. Weight in a distant band can pull a mark far out, and the centre too.", "Densities of states are of both spins, and are converged to about 5%, except beside narrow peaks and in dips. Those at the Fermi level are averaged over about 0.1 eV, so beside a steep edge they take in its tail.", "The rest of the states lies in shells that aren't named, such as most elements' outer s, or in no orbital, as between the atoms. Most metals' empty p shells aren't projected on, so their neighbours' counts and shares take in part of that weight.", "These states are calculated without spin–orbit coupling, which would split Pt 5d.", "The remaining notes are on the crystal's structure and ground state.", "r²SCAN puts the magnetic metals Cr, Fe and Co too low in energy beside many of their compounds, so one that has been made can seem unstable, most of all where that element is among its competing phases.", "r²SCAN can give a metal moments that are too large, or that the real one lacks, and can choose the wrong order."], "caution": "The crystal's structure or ground state is in some doubt; see the notes after the results.", "values": {"filled_shells": {"Fe 3d": {"electrons_per_atom": 6.5, "centre_eV": -3.49, "lower_mark_eV": -5.7, "upper_mark_eV": -1.0}, "Pt 5d": {"electrons_per_atom": 9.0, "centre_eV": -3.89, "lower_mark_eV": -6.2, "upper_mark_eV": -1.4}}, "states_at_the_fermi_level_per_eV_per_atom": 0.74, "mean_states_per_eV_per_atom_in_ranges_from_the_fermi_level": {"−1.5 to 0 eV": 0.82, "−0.3 to 0 eV": 0.6, "0 to 0.3 eV": 0.75, "0 to 1.5 eV": 0.93}, "shares_at_the_fermi_level_percent": {"Fe 3d": 68, "Pt 5d": 17, "the rest": 15}, "states_at_the_fermi_level_per_eV_per_atom_of_its_element": {"Fe 3d": 1.0, "Pt 5d": 0.25}}, "structure": {"origin_choice": 2, "cell": {"a": 3.769, "c": 7.873}, "sites": [["Fe", "4a", 0, 0.75, 0.125], ["Pt", "4b", 0, 0.25, 0.375]], "relaxed_in": "r²SCAN", "starting_structure": "a calculated one from the Alexandria database"}, "ground_state": {"method": "r²SCAN", "program": "our DFT code", "energy_above_hull_meV_per_atom": 63, "magnetic_order": "ferromagnetic"}, "notes_on_the_results": {"notes": ["Within 1.5 eV of the Fermi level the density of states, per eV and atom and averaged over about 0.1 eV, is highest (1.57) at −1.10 eV. Within 1.5 eV of the Fermi level it is lowest (0.31) at −0.40 eV.", "The remaining notes are on the crystal's structure and ground state.", "The crystal lies 63 meV per atom above another structure of this formula, a measured one (COD 1540807) in space group P4/mmm."]}, "run_times": {"this_property": ["Our DFT code, r²SCAN single point with density of states (4 atoms, 11×11×11 k-mesh, 19×19×19 k-mesh for the density of states, spin-polarised): 19 s on 16 vCPUs (AMD EPYC)."]}}